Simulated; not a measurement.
{"title": "AlCH₃(g) + H* → AlH(CH₃)*, at a surface N atom on H-covered GaN(000-1)", "sort": "insertion in a surface bond", "process": "epitaxy on GaN from the vapour, or its doping, pretreatment or contamination", "equation": "AlCH₃(g) + H* → AlH(CH₃)*", "surface": "H-covered GaN(000-1): the face that ends in N. Three top atoms in four bear H. The site is a surface N atom. In the equation, * marks a group on the surface.", "molecules": ["monomethylaluminium"], "series": [{"series": "insertion in a surface bond, as the reaction changes (crystal: GaN; face: (000-1); cover of the other sites: H; at a surface N atom, with one top atom in four uncovered)", "what_changes": "the reaction", "here": "AlCH₃(g) + H* → AlH(CH₃)*"}, {"series": "insertion in a surface bond, as the face changes (reaction: AlCH₃(g) + H* → AlH(CH₃)*; crystal: GaN; cover of the other sites: H)", "what_changes": "the face", "here": "(000-1), at a surface N atom, with one top atom in four uncovered"}, {"series": "insertion in a surface bond, as the crystal changes (reaction: AlCH₃(g) + H* → AlH(CH₃)*; face: (000-1); cover of the other sites: H)", "what_changes": "the crystal", "here": "GaN, at a surface N atom, with one top atom in four uncovered"}], "method": {"slab": "The slab has 8 atomic layers, and was built at the bulk's r²SCAN+rVV10 lattice constants. Its lowest two layers are held, as is the underside's ending of H on three dangling bonds in four and NH₃ on the fourth. The top's reconstruction and cover were chosen, and weren't tested against others. For this record DFT relaxed all but the 45 held atoms of the slab's 126 (Ga₄₈N₅₁H₂₇), in a periodic cell of 11.01 by 11.01 Å at 120° (1.05 nm²) that is 27.5 Å high.", "dft": "Plane-wave PAW DFT in our DFT code, with a cutoff of 510 eV (around which the plane waves fade out), a 2×2 mesh of k-points shifted from Γ by 0.5 and 0.5 of a step, Gaussian smearing of 0.02 eV and a dipole correction. Each gas is one molecule in a box, at the same cutoff. Structures were converged on r²SCAN+rVV10's own forces, to 0.03 eV/Å unless a doubt says otherwise, by our optimiser, in which a learned potential only chooses the next point. Each energy is then a single point with a search for lower electronic states, magnetic ones included. The values in HSE06-D3(BJ), rev-vdW-DF2, RPBE and ωB97M-V are such single points on r²SCAN+rVV10's structures, and not those methods' own minima or saddles. RPBE has no dispersion term, so can put a state that dispersion binds, as it does a large adsorbed molecule, far too high.", "search": "Paths were searched with the potential PET-MAD (PET-MAD-S 1.6, learned from r²SCAN without spin), with D3(BJ) added. From 1 choice of reacting atoms it relaxed 112 poses with the bonds half made, tried to climb from 16 of them to saddles, and drove the bonds from 10 other starts, and found 4 paths, repeats included. One of the lowest paths was then tried in DFT. Each saddle has a negative curvature in DFT, and was followed down on both sides. A lower path, or another reaction altogether, may exist. Any barrier between the gas and the path's start wasn't searched for in DFT.", "zero_point_terms": "They are harmonic, from the vibrations of 10 atoms at and around the reacting bonds, with all the others held. Each is for r²SCAN+rVV10's own states, and needn't suit a method whose value is between others.", "warnings": "The optimiser's points go through the program's interface for dynamics, which can warn of a trajectory's energy whenever the search jumps to an unrelated structure. A real change of electronic state at a given structure shows against its single point, and is then listed as a doubt."}, "known_errors": ["This sort of step hasn't been checked against measurements. Where 17 of our saddles' energies from the gas were set against experiments, mostly for small molecules on silicon and metals, r²SCAN+rVV10 was off by 0.38 eV on average (70% of their mean size), and too low in 16. On the same structures the error was 0.30 eV (55%) in rev-vdW-DF2, 0.28 eV (51%) in RPBE.", "In 94 random steps of this kind, a second search with two to four times the tries found a path more than 0.1 eV lower, or one with no barrier, in 6, where barriers averaged 1.0 eV. Six slower ones hadn't ended, and neither search can find a mechanism that wasn't among its routes.", "On our structures, mostly of non-metals, VASP's single points repeated 133 of r²SCAN+rVV10's barriers to 0.008 eV on average (1% of their mean size), and 159 reaction energies to 0.012 eV (1%). A finer k-mesh moved such values by under 0.01 eV on average (under 1%), and by 0.17 eV at most.", "Energies are electronic ones, extrapolated to no smearing, with no zero-point, thermal or entropy terms and no spin–orbit coupling. They hold for this slab and coverage, and the slab's size wasn't varied for this case."], "reacting_bonds": {"site_and_mechanism": "the Al atom enters the N–H bond", "bonds_to_form": ["Al127–N5", "Al127–H125"], "bonds_to_break": ["N5–H125"]}, "outcome": "One saddle was found on the path.", "values": [{"quantity": "barrier", "definition": "The energy of the saddle less that of the path's start.", "eV": {"r²SCAN+rVV10": 0.89, "HSE06-D3(BJ)": 1.02, "rev-vdW-DF2": 0.85, "RPBE": 0.79, "ωB97M-V": 1.16}, "agreement": "The slab's 4 methods with dispersion span 0.31 eV, or 35% of r²SCAN+rVV10's value.", "zero_point_term_to_add_eV": {"r²SCAN+rVV10": -0.18}}, {"quantity": "saddle's energy from the gas", "definition": "The energy of the saddle less that of the reactants apart. It's negative where the saddle lies below the gas's level.", "eV": {"r²SCAN+rVV10": -0.89, "HSE06-D3(BJ)": -0.83, "rev-vdW-DF2": -0.71, "RPBE": -0.12, "ωB97M-V": -0.44}, "agreement": "The slab's 4 methods with dispersion agree on the sign, and span 0.45 eV, or 51% of r²SCAN+rVV10's value. RPBE, without dispersion, has the same sign as r²SCAN+rVV10.", "zero_point_term_to_add_eV": {"r²SCAN+rVV10": -0.1}}, {"quantity": "reverse barrier", "definition": "The energy of the saddle less that of the path's end.", "eV": {"r²SCAN+rVV10": 2.13, "HSE06-D3(BJ)": 2.15, "rev-vdW-DF2": 1.95, "RPBE": 1.97, "ωB97M-V": 2.33}, "agreement": "The slab's 4 methods with dispersion span 0.38 eV, or 18% of r²SCAN+rVV10's value.", "zero_point_term_to_add_eV": {"r²SCAN+rVV10": -0.1}}, {"quantity": "adsorption energy", "definition": "The energy of the path's start less that of the reactants apart. It's negative where the gas binds, before it reacts. Only places near the reacting sites were searched.", "eV": {"r²SCAN+rVV10": -1.79, "HSE06-D3(BJ)": -1.85, "rev-vdW-DF2": -1.56, "RPBE": -0.92, "ωB97M-V": -1.61}, "agreement": "The slab's 4 methods with dispersion agree on the sign, and span 0.29 eV, or 16% of r²SCAN+rVV10's value. RPBE, without dispersion, has the same sign as r²SCAN+rVV10.", "zero_point_term_to_add_eV": {"r²SCAN+rVV10": 0.07}}, {"quantity": "reaction energy", "definition": "The energy of the path's end less that of the reactants apart. It's negative where the step releases energy. The product is the minimum in which this path ends, and may not be the lowest.", "eV": {"r²SCAN+rVV10": -3.03, "HSE06-D3(BJ)": -2.98, "rev-vdW-DF2": -2.65, "RPBE": -2.1, "ωB97M-V": -2.77}, "agreement": "The slab's 4 methods with dispersion agree on the sign, and span 0.38 eV, or 13% of r²SCAN+rVV10's value. RPBE, without dispersion, has the same sign as r²SCAN+rVV10.", "zero_point_term_to_add_eV": {"r²SCAN+rVV10": -0.01}}], "rate_constants": {"about": "log₁₀ of rates in s⁻¹ over one saddle at one site, by harmonic transition-state theory. Each takes its method's energies, and r²SCAN+rVV10's quantum vibrations of the atoms that the zero-point terms cover, with those under 50 cm⁻¹ raised to that. The spread is that of the methods with dispersion. It isn't the whole error, since tunnelling, other paths, anharmonic motion and the other atoms' entropy are left out. None is given where a barrier is too low for the theory, or from a molecule that the method binds by under 3kT. They haven't been checked against measurements, and aren't rates of growth or etching.", "tables": [{"of": "From the gas over the saddle. It's for a free site and an ideal gas at 1 Torr, and holds while adsorbed molecules mostly desorb again. None is given where they would mostly fill the site.", "rates": [{"celsius": 900, "log10_per_second": {"r²SCAN+rVV10": null, "HSE06-D3(BJ)": null, "rev-vdW-DF2": null, "RPBE": 3.2, "ωB97M-V": 4.6}}, {"celsius": 1100, "log10_per_second": {"r²SCAN+rVV10": null, "HSE06-D3(BJ)": null, "rev-vdW-DF2": null, "RPBE": 3.2, "ωB97M-V": 4.4}}]}, {"of": "From the path's start over the saddle. The molecule can desorb instead, so this doesn't rank gases by how readily they react.", "rates": [{"celsius": 700, "log10_per_second": {"r²SCAN+rVV10": 9.5, "HSE06-D3(BJ)": 8.9, "rev-vdW-DF2": 9.7, "RPBE": 10.0, "ωB97M-V": 8.1}, "spread_in_decades": 1.6}, {"celsius": 900, "log10_per_second": {"r²SCAN+rVV10": 10.2, "HSE06-D3(BJ)": 9.7, "rev-vdW-DF2": 10.4, "RPBE": 10.6, "ωB97M-V": 9.0}, "spread_in_decades": 1.4}, {"celsius": 1100, "log10_per_second": {"r²SCAN+rVV10": 10.7, "HSE06-D3(BJ)": 10.2, "rev-vdW-DF2": 10.9, "RPBE": 11.1, "ωB97M-V": 9.7}, "spread_in_decades": 1.2}]}, {"of": "Backwards from the path's end over the saddle.", "rates": [{"celsius": 700, "log10_per_second": {"r²SCAN+rVV10": 3.3, "HSE06-D3(BJ)": 3.2, "rev-vdW-DF2": 4.2, "RPBE": 4.1, "ωB97M-V": 2.3}, "spread_in_decades": 1.9}, {"celsius": 900, "log10_per_second": {"r²SCAN+rVV10": 5.1, "HSE06-D3(BJ)": 5.0, "rev-vdW-DF2": 5.9, "RPBE": 5.8, "ωB97M-V": 4.3}, "spread_in_decades": 1.6}, {"celsius": 1100, "log10_per_second": {"r²SCAN+rVV10": 6.5, "HSE06-D3(BJ)": 6.4, "rev-vdW-DF2": 7.1, "RPBE": 7.0, "ωB97M-V": 5.7}, "spread_in_decades": 1.4}]}]}, "states": {"about": "All of these are r²SCAN+rVV10's, unless a key names another method. An atom's number is its place in the cell, and a bonded neighbour is any atom within about 1.3 times the sum of the covalent radii, which at a saddle can be a mere contact. Energies count from the surface before the step, with any arriving gas far away. An imaginary wavenumber is from DFT's curvature along a direction that the optimiser's model gave, so its size is a lower limit. Stiff vibrations are the harmonic ones above 1300 cm⁻¹, of the atoms around the reacting bonds alone. A slab's gap and edges are those of the whole thin slab at its k-points, surface states and underside included, so they aren't the material's own. Those points omit Γ, so they can overstate even the slab's gap, and serve only to compare states. Where a molecule has no bound empty level, its LUMO is a state of its box. The dipole is the whole cell's, and is positive where its positive end is on top.", "in_order": [{"state": "the surface before the step", "is": "a minimum", "lengths_Å": {"N5–H125": 1.02}, "stiff_vibrations_per_cm": [3454], "bonded_neighbours_Å": {"N5": "H125 1.02, Ga18 1.94, Ga15 1.96, Ga19 1.96", "H125": "N5 1.02"}, "bader_charges_e": {"N5": -1.47, "H125": 0.35}, "gap_eV": {"r²SCAN+rVV10": 3.11, "HSE06-D3(BJ)": 3.84}, "band_edges_from_the_vacuum_eV": {"r²SCAN+rVV10": {"highest_filled": -4.45, "lowest_empty": -1.34}, "HSE06-D3(BJ)": {"highest_filled": -4.94, "lowest_empty": -1.1}}, "dipole_e_Å": 0.14}, {"state": "the arriving gas", "is": "a molecule of AlCH₃", "stiff_vibrations_per_cm": [1417, 1418, 2980, 3055, 3055], "bonded_neighbours_Å": {"Al127": "C128 1.98"}, "bader_charges_e": {"Al127": 0.81}, "homo_lumo_gap_eV": {"r²SCAN+rVV10": 2.89, "HSE06-D3(BJ)": 3.46}}, {"state": "the path's start", "is": "a minimum", "energy_eV": -1.79, "lengths_Å": {"Al127–N5": 3.55, "Al127–H125": 3.0, "N5–H125": 1.03}, "stiff_vibrations_per_cm": [1434, 1450, 2943, 3007, 3068, 3329], "bonded_neighbours_Å": {"N5": "H125 1.03, Ga18 1.93, Ga15 1.94, Ga19 1.95", "H125": "N5 1.03", "Al127": "N1 1.96, C128 2.02"}, "bader_charges_e": {"N5": -1.51, "H125": 0.37, "Al127": 0.99, "sum over the atoms from the gas": 0.17}, "gap_eV": {"r²SCAN+rVV10": 1.53, "HSE06-D3(BJ)": 2.02}, "dipole_e_Å": -0.6, "other_bonds_since_the_reactants": "N1–Al127 formed"}, {"state": "the saddle", "is": "a saddle", "energy_eV": -0.89, "lengths_Å": {"Al127–N5": 3.12, "Al127–H125": 1.89, "N5–H125": 1.49}, "angles_deg": {"H125–N5–Al127": 25, "N5–H125–Al127": 135}, "imaginary_wavenumber_per_cm": 1277, "stiff_vibrations_per_cm": [1430, 1442, 2975, 3033, 3092], "bonded_neighbours_Å": {"N5": "Ga18 1.90, Ga15 1.90, Ga19 1.92", "H125": "Al127 1.89", "Al127": "H125 1.89, N1 1.89, C128 1.99"}, "bader_charges_e": {"N5": -1.53, "H125": -0.31, "Al127": 1.75, "sum over the atoms from the gas": 0.96}, "gap_eV": {"r²SCAN+rVV10": 2.1, "HSE06-D3(BJ)": 2.68}, "dipole_e_Å": -0.22, "other_bonds_since_the_reactants": "N1–Al127 formed"}, {"state": "the path's end", "is": "a minimum", "energy_eV": -3.03, "lengths_Å": {"Al127–N5": 2.0, "Al127–H125": 1.62, "N5–H125": 2.94}, "stiff_vibrations_per_cm": [1452, 1467, 1766, 2992, 3048, 3064], "bonded_neighbours_Å": {"N5": "Ga18 1.93, Ga15 1.95, Ga19 1.98, Al127 2.00", "H125": "Al127 1.62", "Al127": "H125 1.62, C128 1.98, N5 2.00, N1 2.01"}, "bader_charges_e": {"N5": -1.82, "H125": -0.77, "Al127": 2.41, "sum over the atoms from the gas": 1.62}, "gap_eV": {"r²SCAN+rVV10": 3.1, "HSE06-D3(BJ)": 3.94}, "dipole_e_Å": -0.33, "other_bonds_since_the_reactants": "N1–Al127 formed"}]}, "structures": {"about": "Positions in Å of the reacting groups and the atoms that hold them, with the vacuum along +z. The slab is periodic in its plane, so two bonded atoms may be printed a cell apart. The minima and saddles are r²SCAN+rVV10's.", "the path's start": "N1 1.83 0.00 16.73; N5 1.84 3.18 16.62; Ga15 0.94 1.57 16.04; Ga18 3.67 3.19 16.01; Ga19 0.96 4.83 16.07; H125 1.85 3.11 17.64; Al127 1.83 0.29 18.68; C128 1.71 -1.56 19.47; H129 1.63 -1.50 20.56; H130 0.85 -2.16 19.14; H131 2.62 -2.14 19.27", "the saddle": "N1 1.82 0.03 16.70; N5 1.83 3.13 16.70; Ga15 0.94 1.63 15.97; Ga18 3.61 3.18 16.04; Ga19 0.99 4.77 16.14; H125 1.86 2.41 18.00; Al127 1.88 0.59 18.51; C128 2.03 -1.01 19.68; H129 2.20 -0.78 20.73; H130 1.10 -1.59 19.63; H131 2.84 -1.68 19.36", "the path's end": "N1 1.84 0.16 16.75; N5 1.84 3.01 16.77; Ga15 0.87 1.61 15.83; Ga18 3.62 3.17 16.04; Ga19 1.00 4.72 16.20; H125 0.46 1.57 18.93; Al127 1.89 1.59 18.17; C128 3.38 1.55 19.47; H129 4.04 2.43 19.44; H130 2.94 1.54 20.47; H131 4.02 0.67 19.42"}, "run_times": ["relaxations with the learned potential PET-MAD and D3(BJ) (126 atoms): 21 s on 8 vCPUs (Intel Xeon).", "search for the step's paths with the learned potential PET-MAD and D3(BJ) (131 atoms): 3,293 s on 16 vCPUs (AMD EPYC).", "r²SCAN+rVV10 relaxation in our DFT code, with the learned potential PET-MAD choosing the steps, 3 runs (126 to 131 atoms): 48 to 410 s each on 16 vCPUs (AMD EPYC, Intel Xeon).", "r²SCAN+rVV10 single point in our DFT code, with a search for lower electronic states, 6 runs (126 to 131 atoms): 205 to 2,667 s each on 16 vCPUs (AMD EPYC, AMD EPYC 9755, Intel Xeon).", "r²SCAN+rVV10 relaxation of a molecule in our DFT code, with the learned potential PET-MAD choosing the steps (5 atoms): 15 s on 8 vCPUs (AMD EPYC).", "r²SCAN+rVV10 single point of a molecule in our DFT code, with a search for lower electronic states (5 atoms): 24 s on 8 vCPUs (AMD EPYC).", "r²SCAN+rVV10 search for saddles and their ends in our DFT code, with the learned potential PET-MAD choosing the steps (131 atoms): 732 s on 16 vCPUs (AMD EPYC).", "rev-vdW-DF2 single point of a molecule in our DFT code, with a search for lower electronic states (5 atoms): 20 s on 8 vCPUs (Intel Xeon).", "RPBE single point of a molecule in our DFT code, with a search for lower electronic states (5 atoms): 14 s on 8 vCPUs (Intel Xeon).", "HSE06-D3(BJ) single point of a molecule in our DFT code, with a search for lower electronic states (5 atoms): 15 s on 8 vCPUs (Intel Xeon).", "ωB97M-V single point of a molecule in our DFT code, with a search for lower electronic states (5 atoms): 54 s on 8 vCPUs (Intel Xeon).", "rev-vdW-DF2 single point in our DFT code, with a search for lower electronic states (126 atoms): 146 s on 16 vCPUs (AMD EPYC).", "RPBE single point in our DFT code, with a search for lower electronic states (126 atoms): 114 s on 16 vCPUs (AMD EPYC 9755).", "HSE06-D3(BJ) single point in our DFT code, with a search for lower electronic states (126 atoms): 1,635 s on 16 vCPUs (AMD EPYC 9755).", "ωB97M-V single point in our DFT code, with a search for lower electronic states (126 atoms): 2,800 s on 16 vCPUs (Intel Xeon).", "rev-vdW-DF2 single points on 3 structures in our DFT code, with a search for lower electronic states (131 atoms): 334 s on 16 vCPUs (AMD EPYC).", "RPBE single points on 3 structures in our DFT code, with a search for lower electronic states (131 atoms): 924 s on 16 vCPUs (Intel Xeon).", "HSE06-D3(BJ) single points on 3 structures in our DFT code, with a search for lower electronic states (131 atoms): 74 s on one H100.", "ωB97M-V single points on 3 structures in our DFT code, with a search for lower electronic states (131 atoms): 185 s on one H100.", "r²SCAN+rVV10 force constants by finite differences in our DFT code, 4 runs (126 to 131 atoms): 875 to 2,815 s each on 16 vCPUs (AMD EPYC, AMD EPYC 9755, Intel Xeon).", "r²SCAN+rVV10 force constants by finite differences in our DFT code (5 atoms): 87 s on 8 vCPUs (Intel Xeon)."]}